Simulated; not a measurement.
{"formula": "LiAuF5", "space_group": "P-1", "property": "spin–orbit splittings at the band edges", "method": {"name": "r²SCAN with spin–orbit coupling", "program": "dft", "known_error": "In our tests on 11 semiconductors with no atom heavier than tellurium, r²SCAN's split-off energies were typically 5% under the measured ones (in Carrier and Wei, arXiv:cond-mat/0403409), while its gaps are usually too narrow, and its spin splittings have had only one test against measurement (Sakano et al., arXiv:1205.3005)."}, "notes": ["The bands, and so the gap, were made self-consistent with spin–orbit coupling, with no atom moved.", "The crystal has an inversion, which with time reversal keeps every level twofold, so no band's spins are split.", "Coordinates of k are in the reciprocal axes of the conventional cell.", "The remaining notes are on the crystal's structure and ground state.", "In our tests on compounds of Rh, Ir, Pd, Pt or Au with oxygen or a halogen, the gap in r²SCAN was typically 30 to 50% narrower than HSE06's, which may itself be too wide.", "With spin–orbit coupling a gap in r²SCAN is usually too narrow, so it needn't be nearer the real one than the gap without."], "caution": "Some of these results are doubtful; see the notes after them.", "values": {"r²SCAN_gap_without_the_coupling_eV": 1.61, "r²SCAN_gap_with_the_coupling_eV": 1.44, "valence_top_at": "zone-boundary point k = (0, 0.5, 0)", "conduction_bottom_at": "near k = (0.17, −0.5, 0.08)", "valence_spin_splitting_meV": 0, "valence_spin_splitting_coefficient_α_eV_Å": 0, "conduction_spin_splitting_meV": 0, "conduction_spin_splitting_coefficient_α_eV_Å": 0}, "structure": {"cell": {"a": 5.074, "b": 5.712, "c": 7.704, "alpha": 87.35, "beta": 112.56, "gamma": 110.05}, "sites": [["Li", "2i", 0.3685, 0.0848, 0.7354], ["Au", "1a", 0, 0, 0], ["Au", "1g", 0, 0.5, 0.5], ["F", "2i", 0.0142, 0.1426, 0.2248], ["F", "2i", 0.1756, 0.7709, 0.1454], ["F", "2i", 0.2905, 0.8371, 0.556], ["F", "2i", 0.3218, 0.3765, 0.6425], ["F", "2i", 0.4037, 0.2044, 1.0272]], "relaxed_in": "r²SCAN", "starting_structure": "a calculated one from the Alexandria database"}, "ground_state": {"method": "r²SCAN", "program": "dft", "energy_above_hull_meV_per_atom": 27, "magnetic_order": "none"}, "notes_on_the_results": {"notes": ["Without the coupling, the valence edge at the zone-boundary point k = (−0.5, 0.5, 0.5) has three levels within 402 meV. With it, the second pair of levels there lies 412 meV lower than the first, and the third 638 meV lower. The closest fit to one threefold level has a split-off energy of 437 meV, with the reverse of the coupling's sign in p orbitals. That doesn't count as a value, since levels so far apart may be unrelated, and fit by chance.", "Without the coupling, the conduction edge isn't a threefold level that lies clear of the other bands, so it gets no split-off energy.", "The remaining notes are on the crystal's structure and ground state.", "The crystal's relaxation moved far from the starting structure.", "Started from a learned potential's guess instead, DFT relaxes the crystal into another form, with space group P-1 and 13.31 Å³ per atom, which is 9 meV per atom lower, and which the energy above the hull doesn't count."]}, "run_times": {"this_property": ["r²SCAN+SOC single point with band energies (14 atoms, 60 k-points, with a search for the band edges over many further k-points): 14 s on 16 vCPUs (Intel Xeon)."]}}